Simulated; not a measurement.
{"formula": "C10H13NO3", "space_group": "P-1", "property": "band gap", "method": {"name": "HSE06, without phonons or spin–orbit coupling, but for the values that name the coupling", "program": "dft", "known_error": ""}, "notes": ["Coordinates of k are in the reciprocal axes of the conventional cell."], "values": {"band_gap_eV": 3.4, "gap_type": "direct", "valence_top_at": "zone-boundary point k = (0, 0.5, 0)", "conduction_bottom_at": "zone-boundary point k = (0, 0.5, 0)", "least_direct_gap_eV": 3.4, "band_gap_with_spin_orbit_eV": 3.4}, "structure": {"cell": {"a": 7.079, "b": 7.04, "c": 9.44, "alpha": 85.18, "beta": 88.06, "gamma": 80.2}, "sites": [["C", "2i", 0.0456, 0.1332, 0.1925], ["C", "2i", 0.0644, 0.0477, 0.3355], ["C", "2i", 0.0588, 0.719, 0.0195], ["C", "2i", 0.1174, 0.767, 0.8791], ["C", "2i", 0.1381, 0.2083, 0.9714], ["C", "2i", 0.1829, 0.6111, 0.1338], ["C", "2i", 0.2604, 0.4069, 0.4916], ["C", "2i", 0.2798, 0.2075, 0.8561], ["C", "2i", 0.3163, 0.7218, 0.8196], ["C", "2i", 0.3461, 0.2687, 0.6116], ["H", "2i", 0.0689, 0.9364, 0.5993], ["H", "2i", 0.1114, 0.5035, 0.1936], ["H", "2i", 0.1239, 0.3732, 0.46], ["H", "2i", 0.2198, 0.7075, 0.2096], ["H", "2i", 0.238, 0.5568, 0.5192], ["H", "2i", 0.3167, 0.5381, 0.0884], ["H", "2i", 0.3302, 0.0421, 0.1192], ["H", "2i", 0.3602, 0.5664, 0.8112], ["H", "2i", 0.3582, 0.3942, 0.3996], ["H", "2i", 0.3305, 0.7942, 0.7139], ["H", "2i", 0.3765, 0.1199, 0.5816], ["H", "2i", 0.418, 0.7669, 0.889], ["H", "2i", 0.4788, 0.304, 0.649], ["O", "2i", 0.2168, 0.9619, 0.3854], ["O", "2i", 0.2068, 0.275, 0.7295], ["O", "2i", 0.4506, 0.1499, 0.8752], ["N", "2i", 0.1981, 0.1222, 0.1]], "relaxed_in": "r²SCAN+rVV10", "starting_structure": "a measured one from the Crystallography Open Database"}, "ground_state": {"method": "r²SCAN+rVV10", "program": "dft", "energy_above_hull_meV_per_atom": 163, "band_gap_eV": 2.68, "magnetic_order": "none"}, "notes_on_the_results": {"notes": ["Spin–orbit coupling doesn't change the gap in r²SCAN on this structure, and so is taken not to change HSE06's.", "The remaining notes are on the crystal's structure and ground state.", "Its volume ends 11% smaller and its cell's c ends 6% shorter than in the measured structure from which it began. The calculation leaves out thermal and zero-point expansion."]}, "run_times": {"this_property": ["HSE06 single point with band energies (54 atoms, 24 k-points, bands at 5 k-points): 37 s on 32 vCPUs (Intel Xeon).", "r²SCAN single point, 2 runs (54 atoms): 6 s (24 k-points) and 16 s (90 k-points) on 16 vCPUs (AMD EPYC).", "r²SCAN single point with band energies, 2 runs (54 atoms, 24 k-points): 8 s (bands at 22 k-points) and 18 s (bands at 91 k-points) on 16 vCPUs (AMD EPYC).", "r²SCAN+SOC single point with band energies (54 atoms, 24 k-points, with a search for the band edges over many further k-points): 26 s on 16 vCPUs (AMD EPYC).", "Together these used 39 vCPU-minutes.", "Of these, the runs added for a study of the band edges with spin–orbit coupling (methods run: r²SCAN, r²SCAN+SOC) used 20 vCPU-minutes.", "A calculation may also rest on runs that weren't added for it."]}}